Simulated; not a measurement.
{"formula": "RbLiMn2Cl6", "space_group": "C2/c", "property": "magnetic ground state among collinear orders", "method": {"name": "r²SCAN+U+rVV10 (U = 1.7 eV on Mn)", "program": "dft", "known_error": "On oxides and halides with a U in our tests, it told rightly whether a magnet has a net moment or is an antiferromagnet in 158 of 184, missed measured ordered moments by 0.3 μB on average, and gave an order to 10 of 11 that really have none. Its competing phases and elements may have used any of our builds. Put on one zero, their energies agreed within 0.13 meV per atom in nine of ten, but about one magnetic run in fifty ended in another state."}, "notes": ["The moments are spins alone, and a site's is that within a sphere whose radius is about 0.4 of its atom's shortest bond.", "A label such as Cl1 counts that element's sites, in the structure's order.", "In our tests on five chlorides and bromides, the gap in r²SCAN with a U was up to 1.5 eV too narrow."], "caution": "Some of these results are doubtful; see the notes after them.", "values": {"magnetic_order": "antiferromagnetic", "kind_of_order_is_decided_in_this_method": true, "net_moment_μB_per_formula_unit": 0.0, "site_moments_μB": {"Mn": [4.32, -4.32], "Cl1": [0.04, -0.04], "Cl2": [0.03, -0.03]}, "list_of_orders": [{"order": "the ground state's order (spins opposed in all of the Mn–Mn pairs at 4.10 Å, none at 4.97 Å and none at 5.85 Å)", "energy_meV_per_magnetic_atom": -14.1}, {"order": "spins opposed in all of the Mn–Mn pairs at 4.10 Å, none at 4.97 Å and all at 5.85 Å", "energy_meV_per_magnetic_atom": -14.0}, {"order": "spins opposed in all of the Mn–Mn pairs at 4.10 Å, all at 4.97 Å and all at 5.85 Å", "energy_meV_per_magnetic_atom": -13.8}, {"order": "spins opposed in all of the Mn–Mn pairs at 4.10 Å, all at 4.97 Å and none at 5.85 Å", "energy_meV_per_magnetic_atom": -13.7}, {"order": "parallel spins", "energy_meV_per_magnetic_atom": 0}]}, "structure": {"cell": {"a": 13.355, "b": 11.948, "c": 7.617, "beta": 112.62}, "sites": [["Rb", "4e", 0, 0.1653, 0.25], ["Li", "4e", 0, 0.8233, 0.25], ["Mn", "8f", 0.1882, 0.4359, 0.1869], ["Cl", "8f", 0.1208, 0.2743, 0.0074], ["Cl", "8f", 0.1207, 0.0579, 0.6708], ["Cl", "8f", 0.1335, 0.4137, 0.4566]], "relaxed_in": "r²SCAN+U+rVV10 (U = 1.7 eV on Mn)", "starting_structure": "a calculated one from the Alexandria database"}, "ground_state": {"method": "r²SCAN+U+rVV10", "program": "dft", "energy_above_hull_meV_per_atom": 100}, "notes_on_the_results": {"notes": ["By their coarse meshes of k-points, the list's energies can be several meV off.", "The crystal's relaxation moved far from the starting structure.", "Spins are opposed in all of the Mn–Mn pairs at 4.10 Å and in none at 4.97 Å. The spins form (110) layers 1.1 to 4.3 Å apart, two up and two down.", "This is the lowest state found from 14 collinear starts. The list's distances and energies, per Mn, are from rougher runs with fewer k-points, on the structure relaxed from parallel spins. With the full k-points, and relaxed only where that promised a gain, this state lies 14.1 meV per Mn below parallel spins. Relaxing this order promised next to no gain, so its structure is the one to which the parallel start relaxed. The list leaves out further states, from −7.1 up."]}}